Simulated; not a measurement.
{"formula": "YScIr2", "space_group": "Fm-3m", "property": "Bader charges", "method": {"name": "r²SCAN, with Bader's analysis of the density", "program": "our DFT code", "known_error": "In our tests on over 100 crystals, our DFT code's and VASP's mean charges of an element differed by 0.01 e in the median, and by about 0.3 e at most, in perchlorates, where our DFT code's match a calculation with all the electrons."}, "notes": ["A Bader charge is not an oxidation state: in a salt it's usually smaller, and in an alloy it also counts how the atoms share the space.", "Our own script averages the atoms' charges, and gives any maximum of the density on a bond between two like atoms of a non-metal or metalloid to those atoms.", "Electrons between the atoms, as in an electride, count as an atom's unless the density has a maximum there.", "The values leave out spin–orbit coupling."], "caution": "The crystal's structure or ground state is in some doubt; see the notes after the results.", "structure": {"cell": {"a": 6.638}, "sites": [["Y", "4a", 0, 0, 0], ["Sc", "4b", 0.5, 0.5, 0.5], ["Ir", "8c", 0.25, 0.25, 0.25]], "relaxed_in": "r²SCAN", "starting_structure": "a calculated one from the Alexandria database"}, "values": {"mean_charges_e": {"Y": 1.68, "Sc": 1.65, "Ir": -1.66}, "mean_basin_volumes_Å3": {"Y": 12.9, "Sc": 10.1, "Ir": 25.1}}, "ground_state": {"method": "r²SCAN", "program": "our DFT code", "energy_above_hull_meV_per_atom": 61, "magnetic_order": "none"}, "notes_on_the_results": {"notes": ["The remaining notes are on the crystal's structure and ground state.", "Another structure of this formula, one from Alexandria in space group P4/mmm, lies 33 meV per atom below the crystal."]}, "run_times": {"this_property": ["Our DFT code, r²SCAN single point with Bader charges (4 atoms, 14×14×14 k-mesh, spin-polarised): 54 s on 4 vCPUs (Intel Xeon)."]}}